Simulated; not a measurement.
{"formula": "C12H6F6N2O", "space_group": "C2/c", "property": "orbital make-up of the electronic states", "method": {"name": "r²SCAN+rVV10, with Löwdin's projections of the states", "program": "our DFT code", "known_error": "In our tests on 61 crystals, our DFT code and VASP agreed within 0.05 eV on a centre and 1 point on a share nine times in ten, but another choice of orbitals often changes a share by 10 to 60% of itself, and typically moves a centre by 0.1 eV, or by 0.3 for an early metal's d and 0.7 for a metal's p."}, "notes": ["Our DFT code projects the states on free atoms' orbitals, made orthogonal by Löwdin's method, and our own script averages over energy, so counts and shares are approximate.", "A shell's centre is the mean energy of the middle 80% of its filled states, over all its element's atoms, and its marks are the means around their 10% and 90% points. Its count includes its share of the bonds, so a formally empty shell has one too.", "What a shell has below the lowest energy that is counted, as in the 2s bands of N, O and F, is left out, so its count can be short.", "Energies are from the valence-band top, and states are counted down to −12 eV. A shell may have gaps between its marks, so its centre is a mean and needn't be a level. Weight in a distant band can pull a mark far out, and the centre too.", "The shares of the highest filled and the lowest empty state are means over any states that are degenerate with them. Those within 0.3 eV can differ, since a flatter band nearby can outweigh that state.", "The rest of the states lies in shells that aren't named, such as most elements' outer s, or in no orbital, as between the atoms.", "The remaining notes are on the crystal's structure and ground state.", "In a crystal of molecules, the gap in r²SCAN+rVV10 was typically 35 to 45% narrower than by G₀W₀ in our tests."], "values": {"filled_shells": {"C 2p": {"electrons_per_atom": 2.4, "centre_eV": -5.17, "lower_mark_eV": -9.8, "upper_mark_eV": -1.0}, "H 1s": {"electrons_per_atom": 0.7, "centre_eV": -5.67, "lower_mark_eV": -9.7, "upper_mark_eV": -3.4}, "O 2p": {"electrons_per_atom": 4.3, "centre_eV": -4.69, "lower_mark_eV": -9.7, "upper_mark_eV": -1.0}, "N 2p": {"electrons_per_atom": 3.6, "centre_eV": -3.48, "lower_mark_eV": -9.4, "upper_mark_eV": -0.8}, "F 2p": {"electrons_per_atom": 5.2, "centre_eV": -5.81, "lower_mark_eV": -9.4, "upper_mark_eV": -4.0}}, "shares_within_0.3_eV_of_the_valence_band_top_percent": {"C 2p": 63, "O 2p": 21, "N 2p": 12, "F 2p": 1, "the rest": 2}, "shares_within_0.3_eV_of_the_conduction_band_bottom_percent": {"C 2p": 70, "N 2p": 23, "F 2p": 3, "the rest": 5}, "shares_of_the_highest_filled_state_percent": {"C 2p": 64, "O 2p": 22, "N 2p": 11, "F 2p": 1, "the rest": 2}, "shares_of_the_lowest_empty_state_percent": {"C 2p": 70, "N 2p": 22, "F 2p": 3, "the rest": 5}}, "structure": {"cell": {"a": 10.681, "b": 11.455, "c": 10.058, "beta": 113.3}, "sites": [["C", "8f", 0.0059, 0.1896, 0.0482], ["C", "8f", 0.0696, 0.4433, 0.8744], ["C", "8f", 0.0799, 0.294, 0.0246], ["C", "8f", 0.1934, 0.4891, 0.9694], ["C", "8f", 0.2047, 0.3289, 0.1273], ["C", "8f", 0.2385, 0.0699, 0.9021], ["H", "8f", 0.1413, 0.0383, 0.8257], ["H", "8f", 0.233, 0.4323, 0.441], ["H", "8f", 0.2563, 0.2789, 0.2251], ["O", "4e", 0, 0.4954, 0.25], ["N", "8f", 0.0117, 0.3493, 0.9], ["F", "8f", 0.0413, 0.1193, 0.5687], ["F", "8f", 0.085, 0.1244, 0.1607], ["F", "8f", 0.1041, 0.2224, 0.4261]], "relaxed_in": "r²SCAN+rVV10", "starting_structure": "a measured one from the Crystallography Open Database"}, "ground_state": {"method": "r²SCAN+rVV10", "program": "our DFT code", "energy_above_hull_meV_per_atom": 268, "magnetic_order": "none"}, "notes_on_the_results": {"notes": ["The remaining notes are on the crystal's structure and ground state.", "Its volume ends 6% smaller than in the measured structure from which it began. The calculation leaves out thermal and zero-point expansion."]}, "run_times": {"this_property": ["Our DFT code, r²SCAN+rVV10 single point with density of states (54 atoms, 48 k-points, 384-point k-mesh for the density of states): 82 s on 16 vCPUs (AMD EPYC)."]}}